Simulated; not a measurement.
{"reaction": "GaH2(NiPr2) → GaH2(NHiPr) + propene", "what": "Loss of an alkene from NiPr2 in (diisopropylamido)dihydridogallium, in the gas", "ligands": {"NiPr2": "diisopropylamido", "NHiPr": "isopropylamido"}, "about": "Each species is calculated as one uncharged molecule in vacuum, in its lowest form found, whatever its form in a real solid, liquid or vapour. Molecules are chosen to fill series, and some have never been made.", "series": ["Loss of an alkene from NiPr2 in MH2(NiPr2), in the gas", "Loss of an alkene from X in GaH2X, in the gas", "Loss of an alkene from NiPr2 in Ga(NiPr2)Z2, in the gas"], "method": {"program": "The DFT code, in Gaussian basis sets, with all electrons and scalar relativity (X2C).", "structures": "Shapes, conformers and spins were searched with the learned potential OrbMol-v2. The lowest few of each spin were then relaxed in PBE0-D3(BJ), which also gave the harmonic vibrations. That used x2c-TZVPPall on C and H, and the energies' basis on other atoms.", "energies": "Single points on those structures, each with a search for lower electronic states, in x2c-TZVPPall (quadruple zeta from K on) with added diffuse functions, and with no counterpoise correction. Open shells are unrestricted, and so is a singlet where that lowers it. Each species has the spin that is lowest in ωB97M-V, which is the main method. ωB97M(2) is a double hybrid.", "CCSD(T)": "On restricted Hartree–Fock orbitals, in x2c-TZVPPall, plus MP2's change on going to x2c-QZVPPall with added diffuse functions. Hf to Hg instead have cc-pwCVTZ-PP and cc-pwCVQZ-PP, with core potentials. The valence is correlated, with any shells just under it, and the rest is frozen. It isn't extrapolated to a complete basis.", "thermal_terms": "An ideal gas at 1 bar, of rigid rotors with PBE0-D3(BJ)'s unscaled harmonic vibrations. The entropy of modes under about 100 cm⁻¹ is damped by Grimme's formula. Only one conformer counts, so entropies and free energies of floppy molecules are rough. All the methods share these terms, and the spin–orbit shift.", "charges_and_bond_orders": "Intrinsic charges and spin populations come from the DFT code's own form of intrinsic atomic orbitals, and bond orders are Wiberg–Mayer indices in similar orbitals.", "spin_orbit_coupling": "Only degenerate radicals' first-order lowering is counted, from their PBE0 orbitals, or for a free atom from the DFT code's built-in PBE atom."}, "check_against_measurements": "This kind of step is unchecked, as the check had no such case. On 16 measured enthalpies of reductive elimination (of H2, CH4, SiH4 or a halogen, mostly from groups 13 and 14), ωB97M-V is off by a mean of 11 kJ/mol (3.7%), and passes the marks that were set beforehand.", "check_of_the_search": "Of 139 random reactions that were searched again, with 2.5 times the effort and other random starts, 0 of 263 species and 2 of 32 saddles came out over 4 kJ/mol lower. The largest fall in a barrier was 41 kJ/mol (13%). The reaction enthalpies moved by a mean of 0.1 kJ/mol (0.04%). That leaves out 1 whose repeat hadn't ended.", "products_less_reactants": {"enthalpy_at_298_K_kJ_per_mol": {"ωB97M-V": 63.3, "PBE0-D3(BJ)": 71.3, "r²SCAN-D4": 63.5, "ωB97M(2)": 66.4, "CCSD(T)": 63.7}, "agreement": "The 5 values agree on its sign. They span 8 kJ/mol, or 13% of ωB97M-V's.", "its_parts_kJ_per_mol": {"ωB97M-V electronic energy": 73.2, "spin–orbit shift": 0.0, "PBE0-D3(BJ) zero-point energy": -12.8, "heating to 298 K": 2.9}, "PBE0-D3(BJ)_entropy_at_298_K_J_per_mol_K": 191, "ωB97M-V_Gibbs_energy_at_1_bar_kJ_per_mol": {"298 K": 6, "500 K": -33, "700 K": -72}, "D3(BJ)_dispersion's_part_of_PBE0's_value_kJ_per_mol": 19.1}, "barrier": {"path": "One step, in the reactant's spin, in which a hydrogen moves from the alkyl group's second carbon to the ligand's donor atom, whose bond to that group breaks. No other mechanism was searched, and one may be faster.", "search": "It's the lowest found in 32 tries with the learned potential OrbMol-v2, refined in PBE0-D3(BJ). Only the potential's own saddle, which lies close by, was followed downhill to both sides.", "check_against_measurements": "This kind of step is unchecked, as the check had no such case. A check on 9 measured activation energies (of β-hydride elimination from alkyls of B, Al and Ga, and of the decay of SiH4, Si2H6 and GeH4) missed its marks, as only 5 gave a saddle in PBE0. With ωB97M-V added for such saddles, 9 of the same cases give one, and ωB97M-V is off by a mean of 10 kJ/mol (6.3%), and most on Si2H6, whose saddle lies under its products. Its changes between like molecules are 83% off, and too few are clear for a verdict.", "from_the_separate_reactants_to_the_saddle_without_tunnelling": {"enthalpy_at_298_K_kJ_per_mol": {"ωB97M-V": 289.4, "PBE0-D3(BJ)": 280.4, "r²SCAN-D4": 275.9, "ωB97M(2)": 294.1, "CCSD(T)": 293.3}, "agreement": "The 5 values agree on its sign. They span 18 kJ/mol, or 6% of ωB97M-V's.", "its_parts_kJ_per_mol": {"ωB97M-V electronic energy": 308.3, "spin–orbit shift": 0.0, "PBE0-D3(BJ) zero-point energy": -19.2, "heating to 298 K": 0.3}, "PBE0-D3(BJ)_entropy_at_298_K_J_per_mol_K": 8, "ωB97M-V_Gibbs_energy_at_1_bar_kJ_per_mol": {"298 K": 287, "500 K": 286, "700 K": 285}, "D3(BJ)_dispersion's_part_of_PBE0's_value_kJ_per_mol": -1.7}, "saddle_in_PBE0-D3(BJ)": {"imaginary_wavenumber_cm⁻¹": 1273, "breaking": [{"bond": "C–H", "length_Å": 1.662, "order": 0.32}, {"bond": "N–C", "length_Å": 1.555, "order": 0.86}], "forming": [{"bond": "N–H", "length_Å": 1.171, "order": 0.54}], "moving_hydrogen's_intrinsic_charge_e": 0.27, "centre's_intrinsic_charge_e": 0.62, "atoms_Å": "Ga 0.000 0.000 0.000; H -1.303 0.132 -0.826; H 0.834 1.161 0.580; C 2.214 -1.972 -1.469; C 1.056 -2.628 -0.740; C -0.081 -2.963 -1.685; N 0.655 -1.763 0.383; C -0.206 -2.484 1.459; C 0.883 -3.066 2.299; C -0.998 -1.412 2.176; H 2.590 -2.622 -2.261; H 3.034 -1.752 -0.783; H 1.903 -1.033 -1.943; H 1.424 -3.552 -0.276; H 0.267 -3.662 -2.449; H -0.920 -3.428 -1.167; H -0.454 -2.071 -2.194; H -0.877 -3.176 0.944; H 1.078 -4.125 2.132; H 0.788 -2.855 3.364; H 1.468 -1.963 1.202; H -1.646 -1.852 2.935; H -1.666 -0.840 1.508; H -0.317 -0.731 2.698"}}, "rates": {"method": "Transition-state theory for this one path, with no tunnelling or recrossing. It's capped where the step or its reverse would outrun the collisions of hard spheres 5 Å across. It's the forward rate alone, in the high-pressure limit, so a small molecule at a reactor's pressure can be far slower, and a surface far faster. The rates aren't checked against measurements, and an error of 10 kJ/mol changes one 8-fold at 300 °C. The methods share their entropies, whose error can be tenfold too, and isn't in the spread.", "200 °C": {"log10_of_the_rate_per_s": {"ωB97M-V": -18.6, "PBE0-D3(BJ)": -17.6, "r²SCAN-D4": -17.1, "ωB97M(2)": -19.1, "CCSD(T)": -19.0}, "spread_across_methods_in_powers_of_ten": 2.0, "in_ωB97M-V": {"set_by": "the saddle", "ΔH_kJ_per_mol": 290, "log10_of_the_prefactor_of_exp(−ΔH/RT)_per_s": 13.4}}, "300 °C": {"log10_of_the_rate_per_s": {"ωB97M-V": -12.9, "PBE0-D3(BJ)": -12.1, "r²SCAN-D4": -11.7, "ωB97M(2)": -13.4, "CCSD(T)": -13.3}, "spread_across_methods_in_powers_of_ten": 1.7, "in_ωB97M-V": {"set_by": "the saddle", "ΔH_kJ_per_mol": 290, "log10_of_the_prefactor_of_exp(−ΔH/RT)_per_s": 13.5}}, "400 °C": {"log10_of_the_rate_per_s": {"ωB97M-V": -9.0, "PBE0-D3(BJ)": -8.3, "r²SCAN-D4": -7.9, "ωB97M(2)": -9.3, "CCSD(T)": -9.3}, "spread_across_methods_in_powers_of_ten": 1.4, "in_ωB97M-V": {"set_by": "the saddle", "ΔH_kJ_per_mol": 290, "log10_of_the_prefactor_of_exp(−ΔH/RT)_per_s": 13.5}}}, "species": [{"species": "GaH2(NiPr2)", "name": "(diisopropylamido)dihydridogallium", "formula": "C6H16GaN", "spin": "singlet", "starts_relaxed": {"by the learned potential": 32, "by DFT, until clearly higher": 3}, "in_PBE0-D3(BJ)": {"bonds_to_the_centre": [{"ligand": "H", "count": 2, "distances_Å": {"Ga–H": 1.546}, "bond_order": 0.94, "relaxed_force_constant_N_per_m": 232, "ligand's_intrinsic_charge_e": -0.15}, {"ligand": "NiPr2", "count": 1, "distances_Å": {"Ga–N": 1.814}, "bond_order": 1.1, "relaxed_force_constant_N_per_m": 365, "ligand's_intrinsic_charge_e": -0.23}], "angles_degrees": {"H–Ga–H": [126], "H–Ga–N": [114, 119]}, "centre's_charge_e": {"intrinsic": 0.53, "Bader": 1.28}, "dipole_moment_D": 1.02, "highest_filled_level_eV": -6.24, "orbital_gap_eV": 5.4, "zero_point_energy_kJ_per_mol": 548.0, "entropy_at_298_K_J_per_mol_K": 432, "strongest_harmonic_infrared_bands_[cm⁻¹,km/mol]": [[740, 153], [1224, 141], [2002, 294], [3041, 73], [3123, 116]], "atoms_Å": "Ga 0.000 0.000 0.000; H 1.195 0.569 -0.800; H -0.494 0.501 1.379; C -0.796 -1.023 -3.121; C -0.656 -2.009 -1.968; C 0.719 -2.663 -1.974; N -0.954 -1.384 -0.682; C -2.081 -1.931 0.064; C -3.409 -1.751 -0.665; C -1.868 -3.386 0.468; H -1.794 -0.582 -3.133; H -0.622 -1.513 -4.082; H -0.068 -0.214 -3.022; H -1.394 -2.801 -2.128; H 0.803 -3.391 -1.167; H 0.911 -3.171 -2.922; H 1.499 -1.910 -1.835; H -2.141 -1.347 0.988; H -3.579 -0.698 -0.895; H -3.433 -2.310 -1.603; H -4.237 -2.108 -0.050; H -2.697 -3.739 1.084; H -0.944 -3.494 1.037; H -1.807 -4.042 -0.405"}}, {"species": "GaH2(NHiPr)", "name": "dihydrido(isopropylamido)gallium", "formula": "C3H10GaN", "spin": "singlet", "starts_relaxed": {"by the learned potential": 32, "by DFT, until clearly higher": 2}, "in_PBE0-D3(BJ)": {"bonds_to_the_centre": [{"ligand": "H", "count": 2, "distances_Å": {"Ga–H": 1.547}, "bond_order": 0.94, "relaxed_force_constant_N_per_m": 232, "ligand's_intrinsic_charge_e": -0.16}, {"ligand": "NHiPr", "count": 1, "distances_Å": {"Ga–N": 1.805}, "bond_order": 1.12, "relaxed_force_constant_N_per_m": 382, "ligand's_intrinsic_charge_e": -0.27}], "angles_degrees": {"H–Ga–H": [128], "H–Ga–N": [116, 117]}, "centre's_charge_e": {"intrinsic": 0.59, "Bader": 1.3}, "dipole_moment_D": 0.88, "highest_filled_level_eV": -6.76, "orbital_gap_eV": 5.95, "zero_point_energy_kJ_per_mol": 325.9, "entropy_at_298_K_J_per_mol_K": 359, "strongest_harmonic_infrared_bands_[cm⁻¹,km/mol]": [[530, 122], [703, 111], [736, 70], [1201, 86], [2011, 294]], "atoms_Å": "Ga 0.000 0.000 0.000; H -1.115 0.154 1.061; H 0.093 -1.061 -1.120; C 2.732 2.085 1.919; C 1.499 2.284 1.047; C 1.538 3.637 0.350; N 1.342 1.203 0.095; H 2.830 2.885 2.657; H 2.683 1.131 2.445; H 3.636 2.086 1.303; H 0.617 2.262 1.698; H 1.622 4.453 1.071; H 0.637 3.791 -0.246; H 2.401 3.693 -0.321; H 2.104 1.154 -0.566"}}, {"species": "propene", "name": "propene", "formula": "C3H6", "smiles": "C=CC", "spin": "singlet"}], "run_times": ["search over shapes, conformers and spins, with the learned potential OrbMol-v2, 3 runs (9 to 24 atoms): 18 to 190 s each on 4 vCPUs (AMD EPYC).", "PBE0-D3(BJ) relaxations and vibrations, in the DFT code (24 atoms): 318 s on 8 vCPUs (AMD EPYC).", "single points in four functionals, with PBE0's charges and bond orders, in the DFT code, 2 runs (24 atoms): 183 to 236 s each on 8 vCPUs (AMD EPYC).", "PBE0-D3(BJ) relaxations and vibrations, in the DFT code, 2 runs (9 to 15 atoms): 12 to 219 s each on 4 vCPUs (AMD EPYC).", "single points in four functionals, with PBE0's charges and bond orders, in the DFT code, 2 runs (9 to 15 atoms): 27 to 137 s each on 4 vCPUs (AMD EPYC).", "CCSD(T) in a triple-zeta basis, and MP2 in a quadruple-zeta one, in the DFT code, 2 runs (24 atoms): 281 to 542 s each on 32 vCPUs (AMD EPYC).", "CCSD(T) in a triple-zeta basis, and MP2 in a quadruple-zeta one, in the DFT code (15 atoms): 59 s on 16 vCPUs (AMD EPYC).", "CCSD(T) in a triple-zeta basis, and MP2 in a quadruple-zeta one, in the DFT code (9 atoms): 7 s on 8 vCPUs (AMD EPYC).", "search for the saddle point, with the learned potential OrbMol-v2 (24 atoms): 522 s on 4 vCPUs (AMD EPYC).", "PBE0-D3(BJ) saddle search and vibrations, in the DFT code (24 atoms): 226 s on 8 vCPUs (Intel Xeon)."]}